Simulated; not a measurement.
{"formula": "RbH2PO4", "space_group": "I-42d", "property": "relaxed structure and ground state", "method": {"name": "rVV10", "program": "VASP 6.6.1", "in_general": "The crystal is relaxed with density functional theory in VASP, a plane-wave PAW code, using rVV10, a nonlocal van der Waals functional, with spin. DFT starts from a learned potential's guess (PET-MAD or PET-OMat) where that lies near the starting structure, and from the starting structure too where the guess goes far. A few collinear magnetic orders are tried wherever a moment survives, and the relaxation keeps the starting symmetry unless such an order lowers it. All this is at 0 K, for perfectly ordered crystals, without zero-point energy, spin–orbit coupling or a Hubbard U. VASP gives the energies, forces and stresses, and our own optimiser moves the atoms and the cell, with the stress corrected for the finite cutoff.", "caveats": ["In the real crystal, the H of each of the shortest hydrogen bonds lies in one of two places at random. Here it lies midway between them."]}, "structure": {"cell": {"a": 7.569, "c": 7.262}, "sites": [["Rb", "4a", 0, 0, 0], ["H", "8d", 0.3597, 0.25, 0.125], ["P", "4b", 0, 0, 0.5], ["O", "16e", 0.0897, 0.6444, 0.8725]], "relaxed_in": "rVV10", "starting_structure": "a calculated one from the Materials Project", "before_relaxation": {"space_group": "I-42d", "cell": {"a": 7.63, "c": 7.481}, "sites": [["Rb", "4a", 0, 0, 0], ["H", "8d", 0.3651, 0.25, 0.125], ["P", "4b", 0, 0, 0.5], ["O", "16e", 0.0918, 0.6406, 0.8681]]}}, "values": {"volume_Å3_per_atom": 13.0, "density_g_per_cm3": 2.91, "formation_energy_eV_per_atom": -1.873, "band_gap_eV": 5.18, "least_direct_gap_eV": 5.24, "magnetic_order": "none"}, "notes_on_the_results": {"notes": ["Relaxed RbH₂PO₄: space group I-42d, 16 atoms in the primitive cell, 13.00 Å³ per atom, 2.91 g/cm³", "Neighbours: Rb has 8 O (4 at 2.93 and 4 at 3.03 Å). H has 2 O at 1.21 Å (177° apart). P has 4 O at 1.56 Å. O has 1 H at 1.21 Å, 1 P at 1.56 Å and 2 Rb at 2.93 and 3.03 Å.", "Formation energy: −1.873 eV per atom, from bcc Rb (space group Im-3m), H₂ molecules, black P (space group Cmce; measured enthalpies start from red P or else from white P, which lies higher) and O₂ molecules.", "Magnetism: no moments survive from a start with parallel spins.", "Band gap (rVV10): 5.18 eV, indirect, from a point near k = (0.32, 0.32, 0) to Γ. The least direct gap is 5.24 eV, at Γ. Here k is in the reciprocal axes of the conventional cell."]}, "run_times": {"this_calculation": ["The learned potential PET-MAD, first guess at the structure, which DFT may not use (16 atoms): 11 s on 4 vCPUs (AMD EPYC).", "VASP, rVV10 single point, 2 runs (16 atoms): 42 s (5×5×5 k-mesh) and 55 s (3×3×3 k-mesh, spin-polarised, light settings) on 32 vCPUs (Intel Xeon).", "The learned potential PET-OMat, finite-difference Hessian to precondition DFT's relaxation (16 atoms): 11 s on 4 vCPUs (Intel Xeon).", "VASP, rVV10 relaxation (16 atoms, 3×3×3 k-mesh, 4 steps): 78 s on 32 vCPUs (AMD EPYC).", "VASP, rVV10 single point with band energies (16 atoms, 45 k-points, bands at 54 k-points): 59 s on 32 vCPUs (Intel Xeon).", "Together these used 2.1 vCPU-hours."]}}